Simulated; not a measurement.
{"subject": "A step of wet etching: the Si–Si bond of SiF–Si at a corner of a ten-atom cage cut from silicon and capped with H, as on a (111) face, attacked in water by HO₂⁻, as an oxidant, with 3 further water molecules", "context": "The cluster is a free molecule that stands for one site of silicon, with no lattice to hold it. The etchant is met in the SC-1 clean. Clusters and etchants are crossed systematically, so this needn't be a workable etch, and one step's rate isn't a film's etch rate.", "cluster_smiles": "F[Si:1]12[SiH2][SiH]3[SiH2][SiH]([SiH2][SiH]([SiH2]3)[SiH2:2]1)[SiH2]2", "etchant_smiles": "[O-:3][OH:4]", "numbered_atoms": "1 is the centre, 2 leaves it, and 3 or an atom like it attacks, and parts from 4. Protons on N, O, S and halogens are free to move, so the names are of the starting forms.", "total_charge": -1, "method": {"search": "A learned potential (OrbMol-v2), with a correction for the solvent that we fitted to DFT, searched at random for the complexes, intermediates and saddles, with protons passing directly or by way of the other molecules. It kept only paths on which the named etchant breaks the named bond, though a water may bind the centre too, and which leave the cluster's other bonds whole. So an attack by another of the molecules, on another bond or on a capping group may be faster. Most of that search ran on a quicker network that we taught to copy the potential, which then refined the lowest. A further search sought only a 1,2-shift, in which the oxidant's O binds one end of the bond, and the other end moves on to it as the oxidant splits. All structures are closed shells, so no path by way of radicals, or of the solid's own electrons and holes, was searched.", "structures_and_vibrations": "B3LYP-D4 in PySCF, in a C-PCM continuum of water with SMD's radii (but at least 2 Å for metals), then converged the lowest candidates, followed each saddle downhill to both its ends by relaxations in short steps, and gave the vibrations, by differences of its forces. Its basis is def2-SVP on H to F, and def2-TZVP on heavier atoms without the main groups' f functions, with diffuse functions on N, chalcogens and halogens. Every structure, vibration and energy here is from DFT or beyond. ", "energies": "Final energies are single points by PySCF, in the def2-TZVPD basis with density fitting, in SMD's continuum of water at 25 °C, with SMD18's radii for Br and I and at least 2 Å for each metal. Elements past Kr have def2's scalar-relativistic core potentials, and there is no other relativity, no spin–orbit coupling and no counterpoise correction. The second continuum is C-PCM, with 1.2 times the van der Waals radii (1.32 Å for H, and at least 2.4 Å for metals) and no surface tensions. The values in a vacuum are on the same structures. There most ions with two or more negative charges don't bind their last electrons, which only the basis holds in. CCSD(T) is a composite estimate of its basis limit in a vacuum, with ωB97M-V's solvation energy added: Hartree–Fock in quadruple zeta, MP2's correlation extrapolated from triple and quadruple zeta (both by PySCF), and Psi4's DLPNO-CCSD(T) less its local MP2 in triple zeta, with its normal cut-offs, but for a tight one on pairs and looser ones on triples. The bases are jun-cc-pV(n+d)Z for H, B to F and Al to Cl, cc-pwCVnZ for the d block, and aug-cc-pwCVnZ less its highest diffuse shell for the heavier p block, with core potentials from Cu on. The d block's outer cores and the heavier p block's d shells are correlated, and other cores are frozen. On 14 small reactions of ours, the local approximation was 0.014 eV (0.6% of their mean size) from canonical CCSD(T) on average, and at most 0.04 eV (3%), and bound every complex a little too weakly.", "charges_and_bond_orders": "Charges, Wiberg's bond orders (both in intrinsic atomic orbitals) and frontier levels are ωB97M-V's in SMD. Atoms are numbered by their lines in that point's own structure, and angles are in degrees.", "free_energies": "A free energy adds to each method's energy the zero-point and thermal terms of a rigid rotor and harmonic oscillator, with Grimme's free-rotor entropy for soft modes, at 1 mol/L. Each state is the lowest arrangement that was found for it, with no symmetry number or entropy of conformers, so values are for one bond. Changes of conformer and of hydrogen bonds, the moves of protons away from an intermediate's centre or within the reactants' and products' complexes, and a metal's uptake of water are all taken to be fast.", "barriers_and_rates": "The barrier is the largest rise in free energy along the path, from the separate reactants, their complex, or any intermediate that is reached before that rise's top. B3LYP-D4, with estimated thermal terms, judges which minima off the path are so reached. But where such a minimum seemed deep enough to raise the barrier, and its way in lay within about 30 kJ/mol of that top, ωB97M-V at 25 °C settles it for all methods. Every method's barrier is along the path that is lowest by ωB97M-V, which needn't be its own lowest. Rates are Eyring's, with no tunnelling or recrossing. The continuum is that of pure water at 25 °C at every temperature, which is a rough stand-in for a hot or concentrated bath, and its own entropy is counted in the energy. Bringing molecules together costs a gas's entropy here, so a barrier from the separate reactants probably grows too fast with temperature, by roughly 15 kJ/mol in 100 K, and these rates give no reliable activation energy."}, "known_errors": "These calculations missed their check against measurements, in every method. On 31 measured rates of molecules in water, ωB97M-V's barriers are 13 kJ/mol (17%) off on average, which is over a hundredfold in rate. It orders 49 of 53 clearly different pairs of molecules' rates rightly, but its differences are about as far off as the measured ones are large. Against 19 etch rates of Si, Ge and their compounds, each taken as one site's barrier, it's 27 kJ/mol (30%) off, and orders only 16 of 21 clear pairs rightly, so it doesn't predict selectivities. Its 22 activation energies are 30 kJ/mol (51%) too low on average. No molecule tested an oxidation, fluoride's attack on Si, or any bond of Si or Ge but Si–O, and nothing tested HfO₂, ZrO₂, a low-k film or any III–V compound but AlN. For Si–Si and Si–H bonds, ωB97M-V's barriers are 4 kJ/mol (5%) off on average against five etch rates of silicon, in baths with no oxidant. In our oxidations by peroxides, ωB97M-V is on average 14 kJ/mol (about 12% of the barrier) above CCSD(T) at 100 highest saddles whose O–O is over 1.7 Å, by up to 49, but on average level with it at 292 shorter ones. So a barrier with a long O–O is probably too high, and its choice between two mechanisms with unlike O–O lengths is unreliable. The products' complex is the lowest oxidised form that was found, which may lie further steps beyond the last saddle. In our own tests, three new searches in place of the one, with an earlier and less thorough way of following them up, moved 102 barriers by 4 kJ/mol (6%) on average, 13 of them by over 10, and by at most 26. Converging and vibrating the structures again in a triple-zeta basis on every atom moved 21 smaller cases' barriers by 1.2 kJ/mol (1.4%) on average, and by at most 4. The forces leave out the grid's response. Adding it, on a finer grid, moved 34 structures' free energies by 0.3 kJ/mol on average (0.4% of a typical barrier), and by at most 3.", "separate_reactants": {"about": "The zero of every level is the cluster alone at 1 mol/L, and the etchant together with its waters at 1 mol/L, each in the continuum. The etchant's waters are arranged as in a further search, for forms with fewer hydrogen bonds, whose softer vibrations lower the free energy. ", "cluster": {"centre": "Si2", "centre's_charge": 0.58, "centre's_neighbours": [{"atoms": "Si2–Si10", "group": "SiH₂(Si), which leaves", "length_ang": 2.349, "bond_order": 0.96, "charge": 0.2}, {"atoms": "Si2–F1", "group": "F", "length_ang": 1.654, "bond_order": 0.59, "charge": -0.59, "hydrogen_bonds_accepted": 0, "angle_from_the_leaving_atom": 108}, {"atoms": "Si2–Si3", "group": "SiH₂(Si)", "length_ang": 2.35, "bond_order": 0.96, "charge": 0.2, "angle_from_the_leaving_atom": 110}, {"atoms": "Si2–Si11", "group": "SiH₂(Si)", "length_ang": 2.35, "bond_order": 0.96, "charge": 0.2, "angle_from_the_leaving_atom": 110}], "highest_filled_eV": -9.364, "lowest_empty_eV": -0.008}, "etchant_with_its_waters": {"molecules": "HO₂⁻ + 3 H₂O", "highest_filled_eV": -8.871, "imaginary_modes_counted_as_real_per_cm": ["54i"]}}, "mechanism": "oxidation in several steps", "lowest_path_found": [{"point": "the reactants' complex", "molecules": "Si₁₀H₁₅F + HO₂⁻ + 3 H₂O", "free_energy_at_25_C_kJ_per_mol": {"ωB97M-V": 29.1, "PBE0-D3(BJ)": 29.7, "r²SCAN-D4": 28.4, "LC-ωPBE-D3(BJ)": 31.2, "ωB97M-V in C-PCM": 39.0}, "energy_without_thermal_terms_by_ωB97M-V_kJ_per_mol": -26.9, "centre": "Si2", "centre's_charge": 0.56, "centre's_neighbours": [{"atoms": "Si2–Si10", "group": "SiH₂(Si), which leaves", "length_ang": 2.347, "bond_order": 0.96, "charge": 0.21}, {"atoms": "Si2–F1", "group": "F", "length_ang": 1.66, "bond_order": 0.58, "charge": -0.58, "hydrogen_bonds_accepted": 1, "angle_from_the_leaving_atom": 109}, {"atoms": "Si2–Si3", "group": "SiH₂(Si)", "length_ang": 2.35, "bond_order": 0.97, "charge": 0.21, "angle_from_the_leaving_atom": 111}, {"atoms": "Si2–Si11", "group": "SiH₂(Si)", "length_ang": 2.35, "bond_order": 0.96, "charge": 0.21, "angle_from_the_leaving_atom": 110}], "imaginary_modes_counted_as_real_per_cm": ["12i"]}, {"point": "held point 1", "what": "No lower saddle was found for this part, in which Si10–O12 forms. In its place this is the structure relaxed with Si10–O12 held apart, from which DFT falls to the bonded side when it's let go.", "force_left_on_that_bond_eV_per_ang": 0.12, "free_energy_at_25_C_kJ_per_mol": {"ωB97M-V": 49.1, "PBE0-D3(BJ)": 51.7, "r²SCAN-D4": 45.6, "LC-ωPBE-D3(BJ)": 58.1, "ωB97M-V in C-PCM": 47.3}, "energy_without_thermal_terms_by_ωB97M-V_kJ_per_mol": -22.2, "centre": "Si2", "centre's_charge": 0.55, "centre's_neighbours": [{"atoms": "Si2–Si10", "group": "SiH₂(Si), which leaves", "length_ang": 2.343, "bond_order": 0.96, "charge": 0.31}, {"atoms": "Si2–F1", "group": "F", "length_ang": 1.664, "bond_order": 0.58, "charge": -0.57, "hydrogen_bonds_accepted": 1, "angle_from_the_leaving_atom": 113}, {"atoms": "Si2–Si3", "group": "SiH₂(Si)", "length_ang": 2.353, "bond_order": 0.96, "charge": 0.2, "angle_from_the_leaving_atom": 112}, {"atoms": "Si2–Si11", "group": "SiH₂(Si)", "length_ang": 2.35, "bond_order": 0.96, "charge": 0.2, "angle_from_the_leaving_atom": 110}], "other_changing_bonds": [{"atoms": "Si10–O12", "length_ang": 2.516, "bond_order": 0.12}]}, {"point": "intermediate 1", "what": "an intermediate with the bond whole", "molecules": "Si₁₀H₁₆O₂F⁻ + 3 H₂O", "free_energy_at_25_C_kJ_per_mol": {"ωB97M-V": 18.5, "PBE0-D3(BJ)": 23.5, "r²SCAN-D4": 17.4, "LC-ωPBE-D3(BJ)": 34.3, "ωB97M-V in C-PCM": 12.2}, "energy_without_thermal_terms_by_ωB97M-V_kJ_per_mol": -55.8, "centre": "Si2", "centre's_charge": 0.49, "centre's_neighbours": [{"atoms": "Si2–Si10", "group": "SiH₂(O)(Si), which leaves", "length_ang": 2.341, "bond_order": 0.93, "charge": 0.51}, {"atoms": "Si2–F1", "group": "F", "length_ang": 1.679, "bond_order": 0.55, "charge": -0.59, "hydrogen_bonds_accepted": 1, "angle_from_the_leaving_atom": 110}, {"atoms": "Si2–Si3", "group": "SiH₂(Si)", "length_ang": 2.354, "bond_order": 0.96, "charge": 0.2, "angle_from_the_leaving_atom": 115}, {"atoms": "Si2–Si11", "group": "SiH₂(Si)", "length_ang": 2.354, "bond_order": 0.97, "charge": 0.2, "angle_from_the_leaving_atom": 112}]}, {"point": "saddle 1", "what": "Between the two ends of its descents, Si2–O12 forms, Si2–Si10 breaks, O12–O13 breaks and H34 moves from O14 to O13.", "unstable_mode_per_cm": "297i", "that_mode_mostly_changes": ["O12–O13", "Si2–O12"], "free_energy_at_25_C_kJ_per_mol": {"ωB97M-V": 49.7, "PBE0-D3(BJ)": 47.1, "r²SCAN-D4": 19.7, "LC-ωPBE-D3(BJ)": 82.7, "ωB97M-V in C-PCM": 41.2}, "energy_without_thermal_terms_by_ωB97M-V_kJ_per_mol": -22.5, "centre": "Si2", "centre's_charge": 0.52, "centre's_neighbours": [{"atoms": "Si2–Si10", "group": "SiH₂(O)(Si), which leaves", "length_ang": 2.452, "bond_order": 0.7, "charge": 0.6}, {"atoms": "Si2–F1", "group": "F", "length_ang": 1.683, "bond_order": 0.55, "charge": -0.59, "hydrogen_bonds_accepted": 1, "angle_from_the_leaving_atom": 121}, {"atoms": "Si2–Si3", "group": "SiH₂(Si)", "length_ang": 2.363, "bond_order": 0.94, "charge": 0.18, "angle_from_the_leaving_atom": 113}, {"atoms": "Si2–Si11", "group": "SiH₂(Si)", "length_ang": 2.356, "bond_order": 0.96, "charge": 0.18, "angle_from_the_leaving_atom": 110}, {"atoms": "Si2–O12", "group": "O(O)(Si)", "length_ang": 2.406, "bond_order": 0.19, "charge": -0.6, "hydrogen_bonds_accepted": 0, "angle_from_the_leaving_atom": 43}], "other_changing_bonds": [{"atoms": "O12–O13", "length_ang": 1.583, "bond_order": 0.83}]}, {"point": "the products' complex", "molecules": "Si₁₀H₁₆O₂F⁻ + 3 H₂O", "free_energy_at_25_C_kJ_per_mol": {"ωB97M-V": -494.9, "PBE0-D3(BJ)": -471.3, "r²SCAN-D4": -489.7, "LC-ωPBE-D3(BJ)": -477.2, "ωB97M-V in C-PCM": -499.6}, "energy_without_thermal_terms_by_ωB97M-V_kJ_per_mol": -569.5, "centre": "Si2", "centre's_charge": 1.16, "centre's_neighbours": [{"atoms": "Si2–Si10", "group": "SiH₂(O)(Si), which leaves", "length_ang": 4.721, "bond_order": 0, "charge": 0.89}, {"atoms": "Si2–F1", "group": "F", "length_ang": 1.657, "bond_order": 0.57, "charge": -0.6, "hydrogen_bonds_accepted": 0}, {"atoms": "Si2–Si3", "group": "SiH₂(Si)", "length_ang": 2.37, "bond_order": 0.9, "charge": 0.12}, {"atoms": "Si2–Si11", "group": "SiH₂(Si)", "length_ang": 2.359, "bond_order": 0.9, "charge": 0.13}, {"atoms": "Si2–O12", "group": "O", "length_ang": 1.596, "bond_order": 0.95, "charge": -1.01, "hydrogen_bonds_accepted": 3}]}], "barrier": {"at_25_C_kJ_per_mol": {"ωB97M-V": 52.0, "PBE0-D3(BJ)": 51.7, "r²SCAN-D4": 55.2, "LC-ωPBE-D3(BJ)": 82.7, "ωB97M-V in C-PCM": 56.2}, "range_over_the_methods_kJ_per_mol": 31.0, "that_range_as_percent_of_ωB97M-V's_barrier": 60, "by_ωB97M-V_it_runs": "from intermediate 2, a side well that is reached more easily than that top, to saddle 1", "its_parts_by_ωB97M-V_kJ_per_mol": {"energy_in_a_vacuum": 39.7, "the_continuum": 15.9, "zero_point_energy": -3.0, "thermal_enthalpy": -0.5, "minus_T_times_entropy": -0.1}, "the_same_rise_by_the_structures'_B3LYP-D4_kJ_per_mol": 43.8}, "rates": [{"celsius": 25, "barrier_by_ωB97M-V_kJ_per_mol": 52.0, "log10_of_the_rate_per_second_with_1_mol_per_L_of_etchant": {"ωB97M-V": 3.7, "PBE0-D3(BJ)": 3.7, "r²SCAN-D4": 3.1, "LC-ωPBE-D3(BJ)": -1.7, "ωB97M-V in C-PCM": 2.9}, "log10_of_the_dilute_rate_constant_from_the_separate_reactants_by_ωB97M-V_L_per_mol_s": 4.1}, {"celsius": 80, "barrier_by_ωB97M-V_kJ_per_mol": 61.2, "log10_of_the_rate_per_second_with_1_mol_per_L_of_etchant": {"ωB97M-V": 3.8, "PBE0-D3(BJ)": 3.5, "r²SCAN-D4": 4.4, "LC-ωPBE-D3(BJ)": -1.1, "ωB97M-V in C-PCM": 4.2}}], "other_minima": [{"point": "intermediate 2", "what": "an adduct", "molecules": "Si₁₀H₁₆O₂F⁻ + 3 H₂O", "free_energy_at_25_C_kJ_per_mol": {"ωB97M-V": -2.3, "PBE0-D3(BJ)": 3.3, "r²SCAN-D4": -9.6, "LC-ωPBE-D3(BJ)": 16.8, "ωB97M-V in C-PCM": -9.0}, "energy_without_thermal_terms_by_ωB97M-V_kJ_per_mol": -78.1, "centre": "Si2", "centre's_charge": 0.84, "centre's_neighbours": [{"atoms": "Si2–Si10", "group": "SiH₂(Si), which leaves", "length_ang": 2.504, "bond_order": 0.71, "charge": 0.04}, {"atoms": "Si2–F1", "group": "F", "length_ang": 1.731, "bond_order": 0.43, "charge": -0.66, "hydrogen_bonds_accepted": 0, "angle_from_the_leaving_atom": 170}, {"atoms": "Si2–Si3", "group": "SiH₂(Si)", "length_ang": 2.368, "bond_order": 0.9, "charge": 0.14, "angle_from_the_leaving_atom": 93}, {"atoms": "Si2–Si11", "group": "SiH₂(Si)", "length_ang": 2.364, "bond_order": 0.91, "charge": 0.15, "angle_from_the_leaving_atom": 93}, {"atoms": "Si2–O13", "group": "O(O)", "length_ang": 1.753, "bond_order": 0.62, "charge": -0.53, "hydrogen_bonds_accepted": 1, "angle_from_the_leaving_atom": 78}], "imaginary_modes_counted_as_real_per_cm": ["26i"]}], "ways_into_side_wells": [{"from": "the reactants' complex", "to": "intermediate 2", "point": "saddle 2", "what": "Between the two ends of its descents, Si2–O12 forms.", "unstable_mode_per_cm": "77i", "that_mode_mostly_changes": ["Si2–O12"], "free_energy_at_25_C_kJ_per_mol": {"ωB97M-V": 36.8, "PBE0-D3(BJ)": 49.4, "r²SCAN-D4": 36.4, "LC-ωPBE-D3(BJ)": 47.6, "ωB97M-V in C-PCM": 42.4}, "energy_without_thermal_terms_by_ωB97M-V_kJ_per_mol": -33.0, "centre": "Si2", "centre's_charge": 0.62, "centre's_neighbours": [{"atoms": "Si2–Si10", "group": "SiH₂(Si), which leaves", "length_ang": 2.344, "bond_order": 0.96, "charge": 0.21}, {"atoms": "Si2–F1", "group": "F", "length_ang": 1.662, "bond_order": 0.58, "charge": -0.58, "hydrogen_bonds_accepted": 0, "angle_from_the_leaving_atom": 112}, {"atoms": "Si2–Si3", "group": "SiH₂(Si)", "length_ang": 2.346, "bond_order": 0.95, "charge": 0.21, "angle_from_the_leaving_atom": 119}, {"atoms": "Si2–Si11", "group": "SiH₂(Si)", "length_ang": 2.386, "bond_order": 0.91, "charge": 0.15, "angle_from_the_leaving_atom": 102}, {"atoms": "Si2–O12", "group": "O(O)", "length_ang": 2.566, "bond_order": 0.12, "charge": -0.54, "hydrogen_bonds_accepted": 3, "angle_from_the_leaving_atom": 87}]}, {"from": "the reactants' complex", "to": "an adduct", "point": "saddle 3", "what": "Between the two ends of its descents, Si2–O16 forms and H38 moves from O16 to O12.", "unstable_mode_per_cm": "424i", "that_mode_mostly_changes": ["O12–H38", "O16–H38"], "free_energy_at_25_C_kJ_per_mol": {"ωB97M-V": 58.3, "PBE0-D3(BJ)": 61.2, "r²SCAN-D4": 51.8, "LC-ωPBE-D3(BJ)": 65.7, "ωB97M-V in C-PCM": 56.7}, "energy_without_thermal_terms_by_ωB97M-V_kJ_per_mol": -10.9, "centre": "Si2", "centre's_charge": 0.65, "centre's_neighbours": [{"atoms": "Si2–Si10", "group": "SiH₂(Si), which leaves", "length_ang": 2.347, "bond_order": 0.95, "charge": 0.21}, {"atoms": "Si2–F1", "group": "F", "length_ang": 1.67, "bond_order": 0.56, "charge": -0.58, "hydrogen_bonds_accepted": 1, "angle_from_the_leaving_atom": 117}, {"atoms": "Si2–Si3", "group": "SiH₂(Si)", "length_ang": 2.348, "bond_order": 0.95, "charge": 0.2, "angle_from_the_leaving_atom": 119}, {"atoms": "Si2–Si11", "group": "SiH₂(Si)", "length_ang": 2.407, "bond_order": 0.87, "charge": 0.13, "angle_from_the_leaving_atom": 100}, {"atoms": "Si2–O16", "group": "OH₂", "length_ang": 2.306, "bond_order": 0.2, "charge": -0.78, "hydrogen_bonds_accepted": 1, "angle_from_the_leaving_atom": 86}], "other_changing_bonds": [{"atoms": "O12–H38", "length_ang": 1.271, "bond_order": 0.38}, {"atoms": "O16–H38", "length_ang": 1.159, "bond_order": 0.48}]}], "net_reaction": {"about": "That bond's reaction with the neutral reagent, between separate molecules in the continuum with no explicit water, each at 1 mol/L but for water, which is pure. The path's own products may differ from these, as by taking up water. Against eight measured equilibria, ωB97M-V's net reactions are 28 kJ/mol (109%) too favourable for the four in which HF replaces a borate's OH, and 6 (47%) off on average for the rest.", "smiles": "F[Si]12[SiH2][SiH]3[SiH2][SiH]([SiH2][SiH]([SiH2]3)[SiH2]1)[SiH2]2 + OO >> F[Si]12O[SiH2][SiH]3[SiH2][SiH]([SiH2][SiH]([SiH2]3)[SiH2]1)[SiH2]2 + O", "free_energy_at_25_C_kJ_per_mol": {"ωB97M-V": -499.6, "PBE0-D3(BJ)": -473.5, "r²SCAN-D4": -488.8, "LC-ωPBE-D3(BJ)": -488.4, "CCSD(T)": -505.9, "ωB97M-V in C-PCM": -501.8}, "energy_without_thermal_terms_by_ωB97M-V_kJ_per_mol": -514.2}, "other_saddles_or_held_points": {"about": "These are the structures' own B3LYP-D4 energies, with no thermal terms, above the reactants' complex. None is on the paths above.", "list": [{"between": ["intermediate 2", "a side reaction's product"], "is_a_saddle": true, "energy_kJ_per_mol": -11.2, "changing_bonds_ang": ["Si–Si 2.52", "Si–O 2.51", "O–O 1.65"]}, {"between": ["an intermediate with the bond broken and a new group on the centre", "an adduct"], "is_a_saddle": false, "energy_kJ_per_mol": -1.4, "changing_bonds_ang": ["Si–Si 3.82"]}, {"between": ["intermediate 2", "an intermediate with the bond broken and a new group on the centre"], "is_a_saddle": false, "energy_kJ_per_mol": 34.4, "changing_bonds_ang": ["Si–Si 4.22"]}, {"between": ["the products' complex", "an adduct"], "is_a_saddle": true, "energy_kJ_per_mol": 35.1, "changing_bonds_ang": ["Si–O 2.47", "O–O 1.61"]}, {"between": ["the products' complex", "an intermediate with the bond broken and a new group on the centre"], "is_a_saddle": true, "energy_kJ_per_mol": 40.4, "changing_bonds_ang": ["Si–O 2.73", "O–O 1.60", "O–H 2.03"]}]}, "starts_in_the_search": 10905, "series": ["A bond at a corner of a ten-atom cage cut from silicon and capped with H, as on a (111) face, in which what changes is the centre's groups", "Si–Si bonds of a centre with F in cages cut from silicon, in which what changes is the site", "SiF–Si at a corner of a ten-atom cage cut from silicon and capped with H, as on a (111) face with each etchant"], "structures_ang": {"the separate cluster": ["F 1.876 -2.134 2.765", "Si 1.092 -1.247 1.609", "Si -1.159 -1.917 1.536", "Si -2.263 -0.641 -0.101", "Si -1.252 -1.003 -2.188", "Si 1.004 -0.361 -2.099", "Si 1.149 1.914 -1.541", "Si 0.135 2.288 0.543", "Si -2.117 1.635 0.453", "Si 1.247 1.026 2.183", "Si 2.115 -1.638 -0.469", "H -1.791 -1.705 2.868", "H -1.241 -3.365 1.202", "H -3.694 -1.060 -0.152", "H -1.957 -0.202 -3.227", "H -1.356 -2.441 -2.560", "H 1.651 -0.600 -3.421", "H 0.465 2.729 -2.583", "H 2.577 2.332 -1.489", "H 0.230 3.733 0.900", "H -2.766 1.877 1.772", "H -2.832 2.444 -0.571", "H 0.624 1.248 3.517", "H 2.680 1.425 2.260", "H 2.031 -3.086 -0.804", "H 3.552 -1.252 -0.402"], "the reactants' complex": ["F -1.297 -1.269 2.371", "Si -1.170 -0.825 0.777", "Si -0.849 1.498 0.637", "Si -0.706 2.075 -1.638", "Si -2.693 1.480 -2.735", "Si -3.029 -0.836 -2.560", "Si -1.223 -1.975 -3.535", "Si 0.771 -1.376 -2.451", "Si 1.083 0.942 -2.650", "Si 0.625 -1.991 -0.188", "Si -3.178 -1.420 -0.290", "O 2.230 0.330 3.026", "O 2.854 -0.932 3.426", "O 3.493 2.110 4.513", "O -0.009 0.434 4.407", "O 3.505 1.050 0.842", "H -2.009 2.191 1.263", "H 0.390 1.907 1.348", "H -0.494 3.548 -1.745", "H -3.846 2.204 -2.131", "H -2.603 1.866 -4.171", "H -4.299 -1.220 -3.242", "H -1.131 -1.621 -4.979", "H -1.438 -3.444 -3.429", "H 1.919 -2.098 -3.072", "H 1.143 1.305 -4.093", "H 2.371 1.338 -2.018", "H 0.379 -3.455 -0.076", "H 1.889 -1.671 0.529", "H -3.399 -2.885 -0.146", "H -4.314 -0.706 0.354", "H 2.566 -1.544 2.729", "H 3.087 2.058 5.390", "H 3.005 1.421 3.963", "H 0.843 0.389 3.870", "H -0.624 -0.132 3.917", "H 2.997 0.757 1.662", "H 3.159 0.499 0.125"], "held point 1": ["F 0.547 -1.119 -2.461", "Si -0.361 -0.558 -1.184", "Si -2.437 -1.640 -1.415", "Si -3.985 -0.781 0.123", "Si -4.215 1.527 -0.234", "Si -2.146 2.595 0.063", "Si -1.336 2.132 2.215", "Si -1.015 -0.182 2.439", "Si -3.127 -1.187 2.266", "Si 0.631 -0.977 0.897", "Si -0.619 1.756 -1.509", "O 2.656 -1.572 -0.473", "O 2.657 -2.666 -1.446", "O 4.997 -1.654 0.802", "O 3.446 0.546 -1.729", "O 5.871 0.757 -0.510", "H -2.915 -1.438 -2.812", "H -2.260 -3.104 -1.201", "H -5.300 -1.457 -0.071", "H -4.727 1.778 -1.610", "H -5.205 2.086 0.729", "H -2.304 4.064 -0.146", "H -0.049 2.858 2.417", "H -2.304 2.648 3.225", "H -0.513 -0.426 3.828", "H -3.029 -2.660 2.475", "H -4.060 -0.648 3.296", "H 0.764 -2.409 1.259", "H 1.776 -0.111 1.273", "H -1.106 2.004 -2.895", "H 0.704 2.426 -1.360", "H 1.963 -2.380 -2.066", "H 4.108 -1.677 0.341", "H 5.425 -0.861 0.419", "H 3.094 -0.286 -1.247", "H 2.822 1.253 -1.509", "H 5.006 0.747 -0.998", "H 6.545 0.613 -1.190"], "intermediate 1": ["F 2.749 0.856 0.031", "Si 1.334 0.060 0.459", "Si 2.063 -1.891 1.556", "Si 0.291 -2.962 2.654", "Si -0.664 -1.462 4.186", "Si -1.507 0.416 3.058", "Si -2.987 -0.272 1.376", "Si -1.770 -1.539 -0.184", "Si -1.261 -3.510 0.986", "Si 0.018 -0.296 -1.445", "Si 0.282 1.499 1.997", "O 1.129 0.794 -2.535", "O 2.462 0.256 -2.744", "O 1.253 3.418 -1.756", "O -0.082 4.125 -4.146", "O 0.171 1.445 -5.000", "H 3.126 -1.494 2.525", "H 2.688 -2.816 0.567", "H 0.807 -4.160 3.380", "H 0.351 -1.045 5.195", "H -1.769 -2.139 4.921", "H -2.141 1.345 4.040", "H -3.563 0.952 0.745", "H -4.129 -1.003 2.002", "H -2.798 -1.958 -1.201", "H -2.447 -4.169 1.609", "H -0.630 -4.528 0.093", "H 0.291 -1.498 -2.283", "H -1.022 0.702 -1.849", "H 1.297 1.943 2.995", "H -0.194 2.716 1.277", "H 2.947 0.595 -1.967", "H 0.719 3.471 -0.948", "H 1.236 2.459 -2.003", "H 0.350 3.995 -3.274", "H -0.032 3.230 -4.549", "H 0.887 1.308 -5.638", "H 0.545 1.156 -4.128"], "saddle 1": ["F -1.201 -0.934 2.493", "Si -0.795 -0.059 1.114", "Si -2.670 1.371 0.955", "Si -2.937 2.310 -1.175", "Si -3.062 0.600 -2.776", "Si -1.111 -0.702 -2.711", "Si 0.764 0.672 -3.003", "Si 0.846 2.205 -1.228", "Si -1.017 3.594 -1.552", "Si 1.332 1.149 0.947", "Si -0.952 -1.681 -0.587", "O 1.354 -0.093 2.196", "O 2.649 -0.397 3.054", "O 3.792 -2.007 1.163", "O 1.911 -3.928 1.750", "O 0.924 -2.479 3.912", "H -2.552 2.470 1.958", "H -3.884 0.583 1.325", "H -4.182 3.133 -1.215", "H -4.256 -0.256 -2.520", "H -3.228 1.198 -4.132", "H -1.188 -1.767 -3.756", "H 0.694 1.325 -4.344", "H 1.981 -0.194 -3.011", "H 2.050 3.062 -1.506", "H -1.064 4.189 -2.920", "H -1.013 4.733 -0.587", "H 1.384 2.427 1.722", "H 2.712 0.846 0.424", "H 0.242 -2.577 -0.537", "H -2.145 -2.544 -0.340", "H 2.237 -1.124 3.577", "H 3.656 -1.577 0.305", "H 3.450 -1.356 1.828", "H 2.590 -3.274 1.449", "H 1.245 -3.933 1.045", "H 1.232 -3.048 3.166", "H 0.216 -1.941 3.517"], "the products' complex": ["F -3.175 -1.344 1.558", "Si -1.779 -0.578 1.103", "Si -2.519 1.063 -0.440", "Si -1.062 2.887 -0.721", "Si -0.272 3.681 1.341", "Si 0.770 1.933 2.506", "Si 2.545 1.028 1.254", "Si 2.309 0.879 -1.086", "Si 0.834 2.447 -2.027", "Si 1.760 -1.235 -1.953", "Si -0.891 0.375 3.070", "O -0.774 -1.640 0.463", "O 0.138 -1.549 -1.892", "O 1.205 -2.873 1.770", "O -1.771 -4.131 -0.189", "O -1.012 -3.805 -2.925", "H -3.809 1.633 0.049", "H -2.788 0.441 -1.769", "H -1.823 3.981 -1.397", "H 0.690 4.793 1.097", "H -1.391 4.222 2.164", "H 1.374 2.475 3.761", "H 3.725 1.906 1.504", "H 2.899 -0.317 1.793", "H 3.668 1.181 -1.634", "H 1.549 3.743 -2.209", "H 0.435 1.970 -3.382", "H 2.138 -1.243 -3.391", "H 2.542 -2.302 -1.268", "H -0.327 -0.679 3.960", "H -1.942 1.103 3.838", "H -0.271 -1.570 -0.947", "H 0.477 -2.382 1.298", "H 1.908 -2.218 1.886", "H -1.442 -3.246 0.101", "H -1.583 -4.133 -1.151", "H -0.586 -2.958 -2.643", "H -1.748 -3.537 -3.495"], "intermediate 2": ["F 1.160 -0.752 2.535", "Si 0.473 0.165 1.238", "Si 0.816 -1.609 -0.292", "Si -1.158 -2.404 -1.293", "Si -2.867 -2.626 0.298", "Si -3.426 -0.533 1.196", "Si -3.990 0.950 -0.526", "Si -2.093 1.211 -1.874", "Si -1.800 -0.859 -2.932", "Si -0.192 1.754 -0.580", "Si -1.598 0.382 2.358", "O 2.634 1.413 2.524", "O 1.658 1.446 1.414", "O 4.387 0.123 -1.029", "O 3.432 2.607 -0.352", "O 4.259 -0.565 1.623", "H 1.524 -2.784 0.302", "H 1.684 -1.145 -1.419", "H -0.902 -3.737 -1.919", "H -2.425 -3.541 1.390", "H -4.069 -3.245 -0.332", "H -4.580 -0.698 2.130", "H -5.145 0.440 -1.320", "H -4.406 2.251 0.073", "H -2.373 2.250 -2.913", "H -0.731 -0.782 -3.970", "H -3.051 -1.293 -3.617", "H -0.480 3.143 -0.090", "H 0.870 1.951 -1.620", "H -1.908 1.832 2.557", "H -1.594 -0.224 3.724", "H 3.659 -0.316 -1.496", "H 4.065 1.047 -0.875", "H 4.314 -0.402 0.647", "H 4.081 3.030 0.231", "H 2.740 2.256 0.257", "H 3.794 -1.411 1.711", "H 3.240 0.674 2.239"], "saddle 2": ["F 2.382 -1.754 -0.609", "Si 1.259 -0.618 -0.151", "Si -0.676 -1.344 0.959", "Si -1.811 0.523 1.831", "Si -0.522 1.527 3.514", "Si 1.507 2.237 2.582", "Si 1.049 3.852 0.944", "Si -0.218 2.863 -0.767", "Si -2.237 2.138 0.183", "Si 1.077 1.133 -1.699", "Si 2.549 0.381 1.591", "O 0.106 -2.102 -1.898", "O 1.003 -2.232 -3.045", "O 0.736 -4.355 -0.529", "O -1.925 -0.495 -2.610", "O -1.831 -3.849 -2.687", "H -1.619 -2.125 0.120", "H -0.268 -2.204 2.107", "H -3.106 0.057 2.410", "H -1.262 2.681 4.100", "H -0.267 0.548 4.608", "H 2.379 2.823 3.643", "H 0.302 4.992 1.544", "H 2.322 4.387 0.383", "H -0.499 3.878 -1.825", "H -3.175 1.619 -0.847", "H -2.889 3.312 0.832", "H 0.575 0.752 -3.040", "H 2.452 1.687 -1.882", "H 2.828 -0.618 2.665", "H 3.875 0.813 1.057", "H 1.874 -2.274 -2.613", "H 0.500 -3.519 -1.017", "H -0.081 -4.874 -0.534", "H -1.148 -1.070 -2.361", "H -2.654 -0.824 -2.065", "H -1.124 -3.218 -2.383", "H -1.463 -4.727 -2.512"], "saddle 3": ["F 2.495 -0.289 -0.102", "Si 0.836 -0.109 -0.035", "Si -0.294 0.653 -1.947", "Si -2.583 0.128 -1.817", "Si -2.902 -2.189 -1.959", "Si -1.751 -3.200 -0.186", "Si -2.761 -2.487 1.804", "Si -2.431 -0.175 2.014", "Si -3.446 0.930 0.212", "Si -0.123 0.285 2.070", "Si 0.486 -2.482 -0.229", "O 3.410 2.245 1.748", "O 3.456 0.925 2.368", "O 5.297 2.287 -0.195", "O 3.181 2.432 -2.119", "O 1.648 2.046 0.091", "H -0.173 2.117 -2.177", "H 0.287 -0.033 -3.137", "H -3.279 0.807 -2.950", "H -2.384 -2.681 -3.267", "H -4.356 -2.509 -1.898", "H -1.847 -4.685 -0.301", "H -2.155 -3.182 2.974", "H -4.218 -2.802 1.796", "H -3.039 0.307 3.290", "H -4.920 0.714 0.255", "H -3.202 2.397 0.315", "H 0.069 1.672 2.573", "H 0.501 -0.643 3.056", "H 1.083 -2.995 -1.501", "H 1.200 -3.199 0.872", "H 2.562 2.303 -1.352", "H 4.665 2.272 0.574", "H 3.481 0.322 1.602", "H 4.695 2.326 -0.967", "H 3.110 1.618 -2.638", "H 0.952 2.702 0.249", "H 2.453 2.174 0.915"]}, "run_times": ["search by a learned potential (OrbMol-v2) plus a model of solvation, 3 runs (38 atoms): 538 to 1,093 s each on 32 vCPUs (AMD EPYC).", "convergence of saddles, with the descents to their ends, by B3LYP-D4 in C-PCM water, in PySCF, 13 runs (38 atoms): 155 to 5,038 s each on 32 vCPUs (AMD EPYC, Intel Xeon).", "relaxation of the lowest candidates by B3LYP-D4 in C-PCM water, in PySCF, 5 runs (38 atoms): 1,149 to 1,919 s each on 32 vCPUs (AMD EPYC, Intel Xeon).", "vibrations by B3LYP-D4 in C-PCM water, in PySCF, 24 runs (26 to 38 atoms): 807 to 3,027 s each on 32 vCPUs (AMD EPYC, Intel Xeon).", "def2-TZVPD single points in PySCF, in four functionals in SMD water, and in ωB97M-V also in C-PCM and a vacuum, 11 runs (38 atoms): 783 to 1,638 s each on 16 vCPUs (AMD EPYC, Intel Xeon).", "search by a learned potential (OrbMol-v2) plus a model of solvation, 4 runs (12 to 27 atoms): 38 to 341 s each on 16 vCPUs (AMD EPYC).", "relaxation of the lowest candidates by B3LYP-D4 in C-PCM water, in PySCF, 2 runs (26 to 27 atoms): 113 to 123 s each on 16 vCPUs (AMD EPYC).", "relaxation of the lowest candidates by B3LYP-D4 in C-PCM water, in PySCF, 4 runs (3 to 12 atoms): 17 to 139 s each on 4 vCPUs (AMD EPYC).", "vibrations by B3LYP-D4 in C-PCM water, in PySCF, 4 runs (3 to 12 atoms): 7 to 170 s each on 4 vCPUs (AMD EPYC).", "search by a learned potential (OrbMol-v2) plus a model of solvation, with no result as it stopped with an error: 42 s on 16 vCPUs (Intel Xeon).", "def2-TZVPD single points in PySCF, in four functionals in SMD water, and in ωB97M-V also in C-PCM and a vacuum, 4 runs (3 to 12 atoms): 18 to 158 s each on 4 vCPUs (AMD EPYC, Intel Xeon).", "search by a learned potential (OrbMol-v2) plus a model of solvation, 2 runs (3 to 4 atoms): 10 to 60 s each on 4 vCPUs (AMD EPYC).", "def2-TZVPD single points in PySCF, in four functionals in SMD water, and in ωB97M-V also in C-PCM and a vacuum, 2 runs (26 to 27 atoms): 482 to 487 s each on 8 vCPUs (AMD EPYC, Intel Xeon)."]}